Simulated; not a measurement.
{"fragment": "RhH(PF3)4", "formula": "RhP4HF12", "covered_by": "I*, 8 in the cell, or 5.1 a nm²", "face": "MnP-type RhSi(011)", "about": "Part of a network of reactions for the thermal atomic layer deposition of RhSi on itself. The slab was cut from the crystal at rev-vdW-DF2's lattice (a = 5.570, b = 3.107, c = 6.393 Å), and is 7.0 Å thick, with its lowest 50% of atoms held and Si outermost. In rev-vdW-DF2 it had the lowest surface energy of 38 endings of 9 low-index faces that aren't polar, each in its smallest cell, at chemical potentials midway between those of the film's equilibria with its two neighbouring solids. In rev-vdW-DF2's tests of this slab with Cl, CO and an adatom, a finer k-mesh than the energies' moved an energy of adsorption by up to 0.02 eV (1.2%), and more held layers by 0.05 eV (3.8%), where the percentages are of those energies' mean size. The film is taken to be this form of the crystal, though it may grow in another, or be amorphous.", "method": "Plane-wave PAW DFT in our DFT code. rev-vdW-DF2 made the structures and vibrations, from starts that learned potentials proposed, and r²SCAN+rVV10, optB88-vdW and RPBE are single points on those structures. optB88-vdW is close kin to rev-vdW-DF2, so their agreement shows little. RPBE has no dispersion, so it binds large fragments too weakly, to the slab and to each other. A star marks what is adsorbed. Energies are electronic, with no zero-point energy unless they say so. PET-MAD ran with D3 dispersion. The slab is Rh48Si48, with its lowest 48 atoms held, in a cell of 1.58 nm² by 30 Å, with a dipole correction. Its k-mesh is 2×2 shifted for structures and 2×2 shifted for energies, which are extrapolated from a Gaussian smearing of 0.2 eV. Each energy had a search for lower electronic states. rev-vdW-DF2's also tested for a magnet, and the other methods have spin only where it found one. In a bond or a structure the slab's atoms are marked (s) and the layer's (l), and z is from the slab's highest atom under the layer alone. Atoms count as bonded within 1.22 times the sum of their covalent radii plus 0.1 Å, and hollows of different stacking aren't told apart. Wavenumbers are with the slab held still, so by the reduced mass the stretch of a bond to one of its atoms is too low, by up to about half where that atom is much the lighter. The layer is held still too, so the stretch of a heavy atom's bond to one of its light atoms can be several times too low. The layer's copies are spectators, and whatever the equation names is added to them. Every structure has that same count, which stay whole on the slab but are arranged anew, and its energy is taken against the layer alone, as its own search arranged it, which needn't be the lowest way. What is added can squeeze the spectators into the rest of a small cell, which can cost more than on a wide face at this coverage. Only a metal atom that is added, bare or in a complex, may bond to spectators, and not if one of its ligands is their like. Any other bond to one counts as another species, and so as another step. Whether such a layer would form, or last at a process's temperature, isn't tested here.", "the_layer_alone_in_rev-vdW-DF2": {"copies_by_their_bonds": {"I to 2 Rh and 1 Si": 4, "I to 1 Si": 4}}, "known_errors": ["Against 9 binding energies of H, O and small molecules on Ru, Rh and Ir, derived from measurements, the mean absolute error was 0.33 eV (29% of the mean size) in rev-vdW-DF2, 0.49 (43%) in r²SCAN+rVV10, 0.33 (29%) in optB88-vdW and 0.29 (25%) in RPBE. In rev-vdW-DF2, all of them were too strong. RPBE's error is mostly that of NH₃ and two alkanes, which it binds too weakly or not at all. In rev-vdW-DF2, 7 differences between them of over 0.2 eV (0.61 on average) were 25% off, and 100% had the right sign. So rev-vdW-DF2 missed our pass mark (0.2 eV and 25%, with differences under 50% off and 85% right in sign). Trends between faces are barely tested. No measured case had a halogen, a precursor or a large ligand, or was on Mo or a compound.", "In all 26 whole reactions that were checked against tabulated enthalpies (of metal halides, carbonyls and RuO₄), all four methods put the way from the gaseous precursor to the film too far uphill, by a mean 1.6 to 1.9 eV a molecule (47% to 57% of the mean size). Their spread doesn't show this error, and how it's shared among the steps is unknown.", "That check is of clean faces. Among spectators only two values were checked, water's binding among O on Ru and CO's barrier to burning among O on Rh (with 0.44 of a layer, against the measured 0.5), and the mean absolute error was 0.18 eV (20% of the mean size) in rev-vdW-DF2, 0.33 (37%) in r²SCAN+rVV10, 0.18 (21%) in optB88-vdW and 0.27 (30%) in RPBE. These are too few for a pass.", "A lower arrangement may exist. A fragment that is no step's reactant has seldom had such a start.", "Of 161 random states and tops on covered faces, a search twice as long from another seed found one lower by over 0.1 eV for 29 (18%), by 1.12 eV at most, and only a higher one for 25. It found one for 1 of the 2 that had none.", "In 14 random cases with no spin in the narrower cells, VASP's r²SCAN+rVV10 gave the saddles' heights over their two ends within 0.008 eV of this program's on average (1.0% of their mean size), and 0.04 eV at worst."], "search": "The learned potential PET-MAD relaxed 56 starts, and then 32 changes to the lowest. The starts brought the free molecule down onto the layer or into a hole in it, or took its poses from the clean face, so a lower form may lie behind a barrier. Another learned potential relaxed the lowest again. DFT relaxed 6 of the proposed structures.", "reaction": "RhH(PF3)4(g) → RhH(PF3)4*", "its_energy_eV": {"covered": {"rev-vdW-DF2": -0.43, "r²SCAN+rVV10": -0.53, "optB88-vdW": -0.64, "RPBE": 0.24, "range": "0.88 eV, 191% of their mean size (0.21 eV without RPBE)", "signs": "differ, but only by RPBE's"}, "clean": {"rev-vdW-DF2": -0.63, "r²SCAN+rVV10": -0.79, "optB88-vdW": -0.86, "RPBE": 0.37}}, "rise_from_the_clean_face_eV": {"rev-vdW-DF2": 0.2, "r²SCAN+rVV10": 0.26, "optB88-vdW": 0.23, "RPBE": -0.12, "range": "0.38 eV, 188% of their mean size (0.06 eV without RPBE)", "signs": "differ, but only by RPBE's"}, "in_rev-vdW-DF2": {"bonded": "it lies clear of the slab", "bonded_on_the_clean_face": "no bond to the slab", "bonds_to_the_slab_Å": "none, and the nearest contact is 4.15 Å", "own_bonds_Å": {"Rh1–P3": 2.23, "F2–P3": 1.58, "P3–F4": 1.58, "P3–F5": 1.58, "Rh1–P7": 2.25, "F6–P7": 1.57, "P7–F8": 1.57, "P7–F9": 1.57, "Rh1–P11": 2.23, "F10–P11": 1.58, "P11–F12": 1.58, "P11–F13": 1.58, "Rh1–P15": 2.23, "F14–P15": 1.58, "P15–F16": 1.58, "P15–F17": 1.58, "Rh1–H18": 1.61}, "bader_charge_e": -0.08, "bader_charges_e": {"Rh1": -0.13, "F2": -0.8, "P3": 2.42, "F4": -0.81, "F5": -0.79, "F6": -0.79, "P7": 2.44, "F8": -0.79, "F9": -0.79, "F10": -0.79, "P11": 2.42, "F12": -0.81, "F13": -0.8, "F14": -0.8, "P15": 2.42, "F16": -0.79, "F17": -0.8}, "work_function_eV": {"the_layer_alone": 5.09, "with_it": 5.04}, "wavenumbers_cm-1": "5 7 14 17 20 22 26 31 32 39 41 47 56 58 63 156 158 161 189 192 195 199 207 210 254 258 279 334 340 343 345 347 361 361 364 471 474 482 500 630 658 792 797 809 816 820 821 828 828 847 856 860 891 1960", "to_the_nearest_spectators_Å": ["H18–I(l) 3.10", "F4–I(l) 3.60", "F12–I(l) 3.65"], "structure_Å": "Rh1 0.00 0.00 5.97; F2 3.05 -1.20 5.34; P3 1.50 -1.54 5.38; F4 1.39 -2.15 3.93; F5 1.60 -2.89 6.19; F6 -0.80 -2.06 8.44; P7 -0.25 -0.62 8.12; F8 -1.22 0.21 9.04; F9 1.00 -0.63 9.06; F10 -3.21 -0.81 6.31; P11 -2.08 -0.39 5.28; F12 -2.31 -1.55 4.23; F13 -2.88 0.74 4.52; F14 2.04 2.58 5.71; P15 0.66 2.10 6.32; F16 0.87 2.63 7.79; F17 -0.22 3.29 5.77; H18 0.19 0.47 4.44; I(l) -0.66 0.31 1.47; I(l) 3.98 -2.68 1.48; I(l) -5.51 -1.83 2.47"}, "run_times": ["a search for a fragment's layers with the learned potential PET-MAD (116 atoms): 2,621 s on 16 vCPUs (AMD EPYC).", "anneals by molecular dynamics, and relaxations with a learned potential, and not DFT (104 atoms): 110 s on one shared H100.", "relaxations with a learned potential, and not DFT, 2 runs (104 to 122 atoms): 1 to 3 s each on one shared H100.", "rev-vdW-DF2 relaxation of a slab in our DFT code, 11 runs (104 to 122 atoms): 108 to 690 s each on 16 vCPUs (AMD EPYC, Intel Xeon).", "rev-vdW-DF2 single point on a slab in our DFT code, with a search for lower electronic states, 4 runs (104 to 122 atoms): 39 to 515 s each on 16 vCPUs (AMD EPYC, Intel Xeon).", "a search for a fragment's poses with the learned potential PET-MAD (114 atoms): 1,411 s on 16 vCPUs (AMD EPYC).", "a search for a fragment's poses among spectators with the learned potential PET-MAD, 2 runs (122 atoms): 483 to 527 s each on 16 vCPUs (AMD EPYC, Intel Xeon).", "r²SCAN+rVV10 single point on a slab in our DFT code, with a search for lower electronic states, 2 runs (104 to 122 atoms): 167 to 311 s each on 16 vCPUs (AMD EPYC, Intel Xeon).", "optB88-vdW single point on a slab in our DFT code, with a search for lower electronic states, 2 runs (104 to 122 atoms): 79 to 83 s each on 16 vCPUs (AMD EPYC, Intel Xeon).", "RPBE single point on a slab in our DFT code, with a search for lower electronic states, 2 runs (104 to 122 atoms): 31 to 66 s each on 16 vCPUs (AMD EPYC, Intel Xeon).", "rev-vdW-DF2 force constants of an adsorbate by finite differences in our DFT code, 3 runs (122 atoms): 914 to 1,418 s each on 16 vCPUs (AMD EPYC, Intel Xeon)."]}